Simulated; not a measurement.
{"formula": "RaMg(CO3)2", "space_group": "R-3m", "property": "electric field gradients and quadrupole couplings", "method": {"name": "r²SCAN", "program": "dft", "known_error": "In our tests on 74 crystals, 83 quadrupole couplings of various elements lay typically 10% from the measured ones, and within 25% four times in five, though small ones can be far off."}, "notes": ["The gradients are for atoms at rest. Vzz is the tensor's principal value of largest size. A coupling is the size of eQVzz/h, for the isotope's tabulated quadrupole moment Q (Stone, IAEA, INDC(NDS)-0833, 2021).", "We haven't compared a gradient at Ra with measurement, so the known error doesn't cover it.", "The values leave out spin–orbit coupling.", "The remaining notes are on the crystal's structure and ground state.", "Nearly all the compounds of Ra from which the hull is built are copies of like elements' compounds, so a missing competing phase is likelier than usual.", "The gap in r²SCAN is typically 20 to 30% too narrow, by our tests."], "caution": "Some of these results are doubtful; see the notes after them.", "values": {"sites": {"Ra": {"Vzz_1e21_V_per_m2": 13.8, "asymmetry": 0.0}, "Mg": {"Vzz_1e21_V_per_m2": 0.29, "asymmetry": 0.0, "Vzz_axis": "along c", "isotope": "25Mg", "quadrupole_coupling_size_MHz": 1.4, "highest_NQR_line_MHz": 0.42}, "C": {"Vzz_1e21_V_per_m2": 3.07, "asymmetry": 0.0}, "O": {"Vzz_1e21_V_per_m2": -12.5, "asymmetry": 0.98, "isotope": "17O", "quadrupole_coupling_size_MHz": 7.72, "highest_NQR_line_MHz": 2.05}}}, "structure": {"cell": {"a": 5.076, "c": 16.905}, "sites": [["Ra", "3a", 0, 0, 0], ["Mg", "3b", 0, 0, 0.5], ["C", "6c", 0, 0, 0.2382], ["O", "18h", 0.146, 0.854, 0.2404]], "relaxed_in": "r²SCAN", "starting_structure": "a guess, made by putting other elements into another crystal's structure, with its cell estimated from like compounds, by learned potentials and a fit to DFT's volumes"}, "ground_state": {"method": "r²SCAN", "program": "dft", "energy_above_hull_meV_per_atom": 0, "magnetic_order": "none"}, "notes_on_the_results": {"notes": ["Where the asymmetry is near 1, Vzz's sign and axis say little.", "The remaining notes are on the crystal's structure and ground state.", "The crystal's relaxation began in space group R-3c with 20 atoms in the primitive cell, and ended within 0.03 Å of the higher symmetry of space group R-3m."]}, "run_times": {"this_property": ["r²SCAN single point with electric field gradients (10 atoms, 320 k-points): 10 s on 4 vCPUs (Intel Xeon)."]}}